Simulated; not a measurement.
{"formula": "ZnNiGeO4", "space_group": "P4_122", "property": "effective masses", "method": {"name": "r²SCAN+U without spin–orbit coupling or phonons, as the bare bands' conductivity masses, averaged over each edge's carriers at 300 K", "program": "The DFT code and BoltzTraP2 26.3.1"}, "notes": ["A carrier's mass is the harmonic mean over directions.", "The distance to the next band is the least at one k-point, among the states within 0.1 eV of the edge.", "The moments are held in their order, which a real crystal may have lost at 300 K. Another order, even of nearly the same energy, can halve or double a heavy mass.", "These masses can depend strongly on the U, and with the same U two codes differed by a quarter in one of our tests. Real carriers in such a crystal may hop as small polarons, which are left out.", "The remaining notes are on the crystal's structure and ground state.", "In our tests on oxides of divalent Mn or Ni, the gap in r²SCAN with a U was mostly too narrow, by up to 1.8 eV.", "r²SCAN+U can choose the wrong magnetic order, or give one to a crystal that really has none."], "caution": "Some of these results are doubtful; see the notes after them.", "values": {"electron_mass_mₑ": 0.3, "electron_density_of_states_mass_mₑ": 0.3, "effective_density_of_conduction_states_at_300_K_per_cm3": 4.1e+18, "distance_to_the_next_conduction_band_of_its_spin_eV": 1.59, "hole_mass_mₑ": 5.9, "hole_masses_by_direction_mₑ": {"in the ab plane": 12, "along c": 2.9}, "hole_density_of_states_mass_mₑ": 9.4, "effective_density_of_valence_states_at_300_K_per_cm3": 7.3e+20, "distance_to_the_next_valence_band_of_its_spin_eV": 0.0}, "structure": {"cell": {"a": 5.892, "c": 8.237}, "sites": [["Zn", "4c", 0.2478, 0.2478, 0.375], ["Ni", "4a", 0, 0.2507, 0], ["Ge", "4b", 0.5, 0.2463, 0], ["O", "8d", 0.033, 0.2677, 0.7501], ["O", "8d", 0.2684, 0.481, 0.9817]], "relaxed_in": "r²SCAN+U (U = 2.4 eV on Ni)", "starting_structure": "a calculated one from the Open Quantum Materials Database"}, "ground_state": {"method": "r²SCAN+U", "program": "dft", "energy_above_hull_meV_per_atom": 0, "magnetic_order": "antiferromagnetic"}, "notes_on_the_results": {"notes": ["The magnetic cell is twice as large as the crystal's primitive cell. That folds the bands, so the next band can be the same one, brought from another wavevector."], "on_the_method": {"known_error": "We have no test on magnets or on bands as narrow as its holes', whose masses depend strongly on the functional and the U, and whose real carriers often hop as small polarons."}}, "run_times": {"this_property": ["r²SCAN+U single point with band energies, 9 runs (56 atoms, 96 k-points, spin-polarised): from 49 s (bands at 1 k-point) to 6.2 min (bands at 140 k-points) on 16 vCPUs (AMD EPYC), summing to 38 min.", "BoltzTraP2, band interpolation and Boltzmann transport (56 atoms, 20 bands, 278 irreducible k-points): 15 s on 4 vCPUs (Intel Xeon).", "Together these used 10 vCPU-hours."]}}